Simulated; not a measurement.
{"step": "Si2H6* → SiH3SiH2* + H*", "face": "Mo(111)", "about": "Part of a network of reactions for the thermal atomic layer deposition of Mo on itself. The slab was cut from the crystal at rev-vdW-DF2's lattice (a = 3.149 Å), and is 9.7 Å thick, with its lowest 50% of atoms held. In rev-vdW-DF2 its surface energy is 8% above that of the lowest face that was tried, (110). In rev-vdW-DF2's tests of this slab with Cl, CO and an adatom, a finer k-mesh than the energies' moved an energy of adsorption by up to 0.03 eV (1.5%), a wider cell (where the site was the same) by 0.010 eV (0.6%), and more held layers by 0.06 eV (3.7%), where the percentages are of those energies' mean size.", "method": "Plane-wave PAW DFT in our DFT code. rev-vdW-DF2 made the structures and vibrations, from starts that learned potentials proposed, and r²SCAN+rVV10, optB88-vdW and RPBE are single points on those structures. optB88-vdW is close kin to rev-vdW-DF2, so their agreement shows little, and RPBE has no dispersion, so it binds large fragments too weakly. A star marks what is adsorbed. Each fragment is alone in its cell on a clean face, where a film that grows is crowded and rough. Energies are electronic, with no zero-point energy unless they say so. The slab is Mo84, with its lowest 42 atoms held, in a cell of 1.20 nm² by 27.5 Å, with a dipole correction. Its k-mesh is 2×2 shifted for structures and 3×3 shifted for energies, which are extrapolated from a Gaussian smearing of 0.2 eV. Each energy had a search for lower electronic states. rev-vdW-DF2's also tested for a magnet, and the other methods have spin only where it found one. Wavenumbers are with the slab held still, so by the reduced mass the stretch of a bond to one of its atoms is too low, by up to about half where that atom is much the lighter. Reactants and products are each at their lowest found, and apart, from runs that aren't among those timed here. For a metal complex that any cycle doses, a whole silane, H2, O2, O3 and N2O, that is only among the forms in which it lands from the gas. Free molecules and solids were relaxed in rev-vdW-DF2 too, in cells and meshes of their own, and each method has one cutoff for them and the slab. Atoms count as bonded within 1.22 times the sum of their covalent radii plus 0.1 Å, and hollows of different stacking aren't told apart.", "search": "The learned potential PET-MAD began 18 scans and 40 guesses with the bonds half made, and refined the lowest, which it also tried at 24 other places. Another learned potential climbed from 32 copies of the lowest tops. DFT tried 1 of the lowest paths, and a lower one may exist. Moves between sites and conformers are taken to be faster than the step. One calculator jumped between all these structures, which is the likely cause of any warning on its trajectory's energy.", "known_errors": ["Against 15 barriers of small molecules on Ru, Rh, Ir and NiAl, derived from measurements (three are those of functionals that match molecular beams, one of them RPBE), the mean absolute error was 0.41 eV (46% of the mean size) in rev-vdW-DF2, 0.50 (55%) in r²SCAN+rVV10, 0.35 (39%) in optB88-vdW and 0.16 (18%) in RPBE. On average rev-vdW-DF2 put the 7 from the gas 0.56 eV (77%) too low, the 5 splittings on the surface 0.29 eV (31%) too low and the 3 recombinations 0.28 eV (22%) too high. In rev-vdW-DF2, 29 differences between them of over 0.2 eV (0.87 on average) were 58% off, and 86% had the right sign. So rev-vdW-DF2 missed our pass mark (0.2 eV and 25%, with differences under 50% off and 85% right in sign). RPBE met it. Trends between faces are barely tested. No measured case had a halogen, a precursor or a large ligand, or was on Mo or a silicide.", "A random 162 steps were searched again on PET-MAD alone, about three times as hard and from another seed. In rev-vdW-DF2 its top was over 0.1 eV lower (about 14% of a typical barrier) in 24, and that much higher in 11. Only 10 of the lower ones were converged saddles that lead to the products, and those were at most 0.5 eV lower.", "As a test of the program alone, VASP made r²SCAN+rVV10 single points on the same structures for 1099 steps of smaller fragments without spin. Its barriers differed from our DFT code's by a mean 0.004 eV (0.6% of their mean size), and by at most 0.03."], "outcome": "The top is a saddle that was converged on DFT's forces, with a negative curvature along its mode. DFT relaxations from its two sides gave the structures before and after it. Those could stop at 0.05 eV/Å, so either may be a shelf and no true minimum.", "top_above_the_reactants_eV": {"rev-vdW-DF2": 0.04, "r²SCAN+rVV10": 0.06, "optB88-vdW": 0.04, "RPBE": 0.06, "range": "0.02 eV, of values near zero (0.02 eV without RPBE)"}, "top_above_the_free_molecule_eV": {"rev-vdW-DF2": -1.98, "r²SCAN+rVV10": -2.24, "optB88-vdW": -1.84, "RPBE": -0.99, "range": "1.25 eV, 71% of their mean size (0.40 eV without RPBE)", "signs": "agree"}, "reaction_energy_eV": {"rev-vdW-DF2": -1.57, "r²SCAN+rVV10": -1.79, "optB88-vdW": -1.45, "RPBE": -1.62, "range": "0.34 eV, 21% of their mean size (0.34 eV without RPBE)", "signs": "agree"}, "rates": {"about": "By transition-state theory, at kT/h over the highest in free energy of the top and the two sides, with no tunnelling, diffusion or count of equivalent paths. Where two fragments meet, a constant is per site, and is to be multiplied by both coverages. The adsorbate's atoms vibrate harmonically on a rigid slab, with imaginary modes and those under 50 cm⁻¹ raised to that, which understates the entropy of what is loosely bound.", "°C": [200, 300, 400], "forward": {"rev-vdW-DF2_zero_point_change_to_the_top_eV": -0.04, "rev-vdW-DF2_prefactor_over_the_top_at_300_°C_per_s": "7.0e+12", "log10_rate_constant_per_s": {"rev-vdW-DF2": [12.7, 12.8, 12.8], "r²SCAN+rVV10": [12.5, 12.6, 12.7], "optB88-vdW": [12.8, 12.8, 12.9], "RPBE": [12.5, 12.6, 12.7], "range": [0.3, 0.2, 0.2], "range_without_RPBE": [0.3, 0.2, 0.2]}}, "backward": {"rev-vdW-DF2_zero_point_change_to_the_top_eV": -0.02, "rev-vdW-DF2_prefactor_over_the_top_at_300_°C_per_s": "6.5e+12", "log10_rate_constant_per_s": {"rev-vdW-DF2": [-4.2, -1.2, 0.9], "r²SCAN+rVV10": [-6.7, -3.3, -0.8], "optB88-vdW": [-2.9, -0.1, 1.8], "RPBE": [-5.0, -1.8, 0.4], "range": [3.8, 3.2, 2.6], "range_without_RPBE": [3.8, 3.2, 2.6]}}, "from_the_gas": {"about": "Of an ideal gas that is trapped at every collision, and then either leaves or takes this step, on 15 sites a nm².", "collisions_per_site_and_s_at_10_Pa": [10000.0, 9300.0, 8600.0], "log10_chance_per_collision": {"rev-vdW-DF2": [0.0, 0.0, 0.0], "r²SCAN+rVV10": [0.0, 0.0, 0.0], "optB88-vdW": [0.0, 0.0, 0.0], "RPBE": [0.0, 0.0, 0.0], "range": [0.0, 0.0, 0.0], "range_without_RPBE": [0.0, 0.0, 0.0]}}}, "in_rev-vdW-DF2": {"apart": {"Si2H6*": "Si to 3 Mo; H to 1 Mo (×4); Si to 1 Mo", "H*": "H to 2 Mo", "SiH3SiH2*": "Si to 7 Mo; H to 1 Mo (×3); Si to 1 Mo"}, "along_the_path": {"before": {"eV_against_the_top_on_the_structures_mesh": -0.05, "parting_Si1–H3_Å": 1.76, "bonded": "Si to 3 Mo; H to 1 Mo (×4); Si to 1 Mo"}, "top": {"eV_against_the_top_on_the_structures_mesh": 0.0, "parting_Si1–H3_Å": 2.26, "bonded": "Si to 3 Mo; H to 1 Mo (×4); Si to 1 Mo"}, "after": {"eV_against_the_top_on_the_structures_mesh": -0.67, "parting_Si1–H3_Å": 3.85, "bonded": "Si to 3 Mo; H to 1 Mo (×3); H to 2 Mo; Si to 1 Mo"}}, "at_the_top": {"bonds_to_the_slab_Å": {"Si1–Mo(s)": [2.56, 2.77, 2.83], "H2–Mo(s)": [1.92], "H3–Mo(s)": [1.8], "Si5–Mo(s)": [2.64], "H6–Mo(s)": [2.06], "H7–Mo(s)": [2.02]}, "own_bonds_Å": {"Si1–H2": 1.65, "Si1–H4": 1.5, "Si1–Si5": 2.33, "Si5–H6": 1.58, "Si5–H7": 1.58, "Si5–H8": 1.5}, "bader_charge_e": -0.83, "bader_charges_e": {"Si1": 1.18, "H2": -0.6, "H3": -0.4, "H4": -0.61, "Si5": 1.49, "H6": -0.63, "H7": -0.62, "H8": -0.62}, "work_function_eV": {"clean": 4.27, "with_it": 4.3}, "d_band_centre_of_the_bonded_atoms_when_clean_eV": -0.12, "largest_move_of_a_slab_atom_Å": 0.12, "wavenumbers_cm-1": "292i 87 89 148 181 254 351 381 394 464 510 536 607 721 763 1013 1113 1217 1368 1503 1623 1654 2090 2094", "structure_Å": "Si1 0.00 0.00 1.69; H2 0.99 -1.31 1.88; H3 -1.35 1.81 1.67; H4 -0.99 -0.47 2.71; Si5 1.45 1.69 2.39; H6 2.87 1.52 1.72; H7 1.08 3.03 1.64; H8 1.77 2.16 3.78; Mo(s) 0.59 0.67 -0.71; Mo(s) -1.93 1.16 0.08; Mo(s) 1.45 -1.83 0.09; Mo(s) 2.33 2.66 0.10"}}, "doubts": ["Some of these results are doubtful; see the notes after them."], "notes_on_the_results": {"doubts": ["On PET-MAD the molecule broke as it landed in 39 of 40 tries, so it probably also has a faster way to split than this one."]}, "run_times": ["a search for a fragment's poses with the learned potential PET-MAD (92 atoms): 418 s on 16 vCPUs (AMD EPYC).", "a search for a step's saddles with the learned potential PET-MAD (92 atoms): 1,495 s on 16 vCPUs (AMD EPYC).", "rev-vdW-DF2 search for a saddle and its ends in our DFT code, with the learned potential PET-MAD choosing the steps (92 atoms): 521 s on 16 vCPUs (AMD EPYC).", "rev-vdW-DF2 relaxation of a slab in our DFT code (84 atoms): 71 s on 16 vCPUs (Intel Xeon).", "rev-vdW-DF2 single point on a slab in our DFT code, with a search for lower electronic states, 3 runs (84 to 92 atoms): 73 to 855 s each on 16 vCPUs (AMD EPYC, Intel Xeon).", "r²SCAN+rVV10 single point on a slab in our DFT code, with a search for lower electronic states, 2 runs (84 to 92 atoms): 220 to 367 s each on 16 vCPUs (AMD EPYC, Intel Xeon).", "optB88-vdW single point on a slab in our DFT code, with a search for lower electronic states, 2 runs (84 to 92 atoms): 70 to 84 s each on 16 vCPUs (AMD EPYC).", "RPBE single point on a slab in our DFT code, with a search for lower electronic states, 2 runs (84 to 92 atoms): 80 to 180 s each on 16 vCPUs (AMD EPYC, Intel Xeon).", "searches for saddles and their ends with a learned potential, and not DFT (92 atoms): 32 s on one shared H100.", "rev-vdW-DF2 force constants of an adsorbate by finite differences in our DFT code, 2 runs (92 atoms): 502 to 1,130 s each on 16 vCPUs (Intel Xeon)."]}